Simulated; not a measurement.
{"formula": "CsYCdSe3", "space_group": "Cmcm", "property": "dielectric response", "method": {"name": "r²SCAN perturbation theory for the field, and r²SCAN+rVV10 finite displacements for the vibrations, at 0 K", "program": "dft", "known_error": "In our tests against measurements, in r²SCAN, electronic permittivities of main-group and closed-shell compounds were typically 4% too high (65 crystals), and static ones under 20 were 4% off (85, mostly measured at room temperature)."}, "notes": ["The indices and the reflectance, at normal incidence, hold well below the gap and above the vibrations, and the polarisability is by Clausius and Mossotti's relation. A single permittivity is a mean over directions, and the single index and the reflectance follow from the mean electronic permittivity. The principal indices are listed lowest first, and the birefringence is their spread.", "Tensors have x along a and y in the plane of a and b, and a Born tensor is that of the atom at its site's listed position, with a row for each direction of the field. An element's sites are numbered in the structure's order.", "The listed frequencies are harmonic, at Γ and transverse, with each degenerate set given once. Stability away from Γ wasn't calculated.", "The remaining notes are on the crystal's structure and ground state.", "The gap in r²SCAN+rVV10 is typically 20 to 30% too narrow, by our tests."], "structure": {"cell": {"a": 4.247, "b": 15.82, "c": 11.094}, "sites": [["Cs", "4c", 0, 0.2571, 0.25], ["Y", "4a", 0, 0, 0], ["Cd", "4c", 0, 0.5431, 0.25], ["Se", "4c", 0, 0.9407, 0.25], ["Se", "8f", 0, 0.379, 0.5444]], "relaxed_in": "r²SCAN+rVV10", "starting_structure": "a measured one from the Crystallography Open Database"}, "values": {"static_permittivity": 11.0, "electronic_permittivity": 5.09, "ionic_permittivity": 5.94, "refractive_index": 2.26, "principal_refractive_indices": [2.048, 2.338, 2.366], "birefringence": 0.318, "reflectance_below_the_gap": 0.149, "electronic_polarisability_Å3_per_formula_unit": 25.7, "static_permittivity_tensor": [[12.8, 0, 0], [0, 7.01, 0], [0, 0, 13.2]], "electronic_permittivity_tensor": [[5.47, 0, 0], [0, 4.19, 0], [0, 0, 5.6]], "born_charges_e": [{"site": "Cs", "mean": 1.41, "tensor": [[1.1, 0, 0], [0, 1.84, 0], [0, 0, 1.29]]}, {"site": "Y", "mean": 3.47, "tensor": [[4.43, 0, 0], [0, 1.78, 0.26], [0, 0.35, 4.2]]}, {"site": "Cd", "mean": 1.58, "tensor": [[1.88, 0, 0], [0, 0.91, 0], [0, 0, 1.97]]}, {"site": "Se1", "mean": -2.21, "tensor": [[-2.23, 0, 0], [0, -1.24, 0], [0, 0, -3.15]]}, {"site": "Se2", "mean": -2.13, "tensor": [[-2.59, 0, 0], [0, -1.65, 0.06], [0, 0.18, -2.15]]}], "infrared_active_frequencies_cm-1": [40, 55, 59, 67, 75, 79, 103, 128, 136, 142, 165, 167, 169, 189, 212, 219], "permittivity_that_each_adds": [0.08, 0.16, 0.44, 0.29, 0.1, 0.4, 0.04, 0.0, 2.01, 1.94, 0.03, 0.0, 0.19, 0.1, 0.15, 0.03], "other_optical_frequencies_cm-1": [42, 43, 49, 58, 66, 75, 75, 113, 114, 131, 136, 144, 165, 166, 168, 182, 211], "highest_polar_longitudinal_frequency_cm-1": 226}, "ground_state": {"method": "r²SCAN+rVV10", "program": "dft", "energy_above_hull_meV_per_atom": 0, "magnetic_order": "none"}, "notes_on_the_results": {"notes": ["Of the 5.94 that the ions add to the mean permittivity, 2.01 comes from the vibration at 136 cm⁻¹ (kinetic energy 65% Y and 35% Se) and 1.94 from that at 142 cm⁻¹ (48% Se and 46% Y). The lowest vibration that adds 0.1 or more is at 55 cm⁻¹ (76% Cs and 11% Se), and adds 0.16. The polar vibrations' mean frequency, weighted by what each adds and taken over inverse squares, is 103 cm⁻¹. That leaves out those under 55 cm⁻¹, which together add only 0.08.", "The lowest optical vibration's kinetic energy is 48% Cs, 29% Se and 18% Y, and the highest one's 48% Se, 34% Cd and 18% Y.", "The structure's symmetry forbids piezoelectricity."]}, "run_times": {"this_property": ["r²SCAN+rVV10 finite-difference Γ-point phonons with their ground state (12 atoms, 40 k-points): 84 s on 16 vCPUs (Intel Xeon).", "r²SCAN DFPT permittivity and Born charges with their ground state (12 atoms, 40 k-points, further k-points of its own for the field's response): 32 s on 16 vCPUs (AMD EPYC).", "Together these used 31 vCPU-minutes."]}}